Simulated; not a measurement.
{"formula": "Sc2MnPtC", "space_group": "P4/mmm", "property": "magnetic ground state among collinear orders", "method": {"name": "r²SCAN", "program": "dft", "known_error": "On metals of V to Ni other than oxides and halides in our tests, it told rightly whether a magnet has a net moment or is an antiferromagnet in 82 of 96, made strong magnets' net moments 14% too large on average, and gave moments to 13 of 22 that have no magnetic order. Its competing phases and elements may have used any of our builds. Put on one zero, their energies agreed within 0.13 meV per atom in nine of ten, but about one magnetic run in fifty ended in another state."}, "notes": ["The moments are spins alone, and a site's is that within a sphere whose radius is about 0.4 of its atom's shortest bond.", "The values with spin–orbit coupling rest on a further run, with no atom moved and the spins started along c. All the others leave it out.", "Plain r²SCAN's moments in the antiferromagnetic metals that we tested were about right where the measured ones are large, but 1 to 2 μB too high where those are about 2 μB or less. Plain r²SCAN also gives moments, small or large, to many metals that have no magnetic order."], "caution": "Some of these results are doubtful; see the notes after them.", "structure": {"cell": {"a": 4.48, "c": 3.841}, "sites": [["Sc", "2e", 0, 0.5, 0.5], ["Mn", "1a", 0, 0, 0], ["Pt", "1c", 0.5, 0.5, 0], ["C", "1b", 0, 0, 0.5]], "relaxed_in": "r²SCAN", "starting_structure": "a calculated one from the Alexandria database"}, "values": {"magnetic_order": "antiferromagnetic", "kind_of_order_is_decided_in_this_method": true, "net_moment_μB_per_formula_unit": 0.0, "site_moments_μB": {"Mn": [2.86, -2.86]}, "with_spin_orbit": {"sizes_of_spin_moments_μB": {"Mn": 2.87}}, "without_it_on_the_same_k_points": {"sizes_of_spin_moments_μB": {"Mn": 2.87}}, "list_of_orders": [{"order": "the ground state's order (spins opposed in all of the Mn–Mn pairs at 3.81 Å, half at 4.52 Å and all at 6.39 Å)", "energy_meV_per_magnetic_atom": -200}, {"order": "spins opposed in all of the Mn–Mn pairs at 3.81 Å, none at 4.52 Å and none at 6.39 Å", "energy_meV_per_magnetic_atom": -196}, {"order": "spins opposed in all of the Mn–Mn pairs at 3.81 Å, 1/4 at 4.52 Å and half at 6.39 Å", "energy_meV_per_magnetic_atom": -195}, {"order": "spins opposed in all of the Mn–Mn pairs at 3.81 Å, half at 4.52 Å and half at 6.39 Å", "energy_meV_per_magnetic_atom": -181}, {"order": "parallel spins", "energy_meV_per_magnetic_atom": 0}]}, "ground_state": {"method": "r²SCAN", "program": "dft", "energy_above_hull_meV_per_atom": 0}, "notes_on_the_results": {"notes": ["By their coarse meshes of k-points, the list's energies can be several meV off.", "Spins are opposed in all of the Mn–Mn pairs at 3.84 Å and in half at 4.48 Å. The spins form alternating (101) layers, 2.9 Å apart.", "This is the lowest state found from ten collinear starts. The list's distances and energies, per Mn, are from rougher runs with fewer k-points, on the structure relaxed from parallel spins. With the two compared states relaxed and with the full k-points, this state lies 216 meV per Mn below parallel spins. The list leaves out further states, from −160 up."]}}